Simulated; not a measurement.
{"formula": "Ba2Pd3Zn", "space_group": "Pmm2", "property": "plasma frequency and Fermi velocity", "method": {"name": "r²SCAN", "program": "The DFT code and BoltzTraP2 26.3.1", "known_error": "In our tests on 28 metals, its plasma frequencies missed the measured ones by 13% in the median and were mostly too high, most of all in the magnets Fe and FeSn, at 1.7 and 2.6 times the measured."}, "notes": ["BoltzTraP2 interpolated the bands from 234 irreducible k-points. The sums over the Fermi surface are at 300 K, without spin–orbit coupling. The plasma frequency is Drude's, unscreened. All electrons are taken to have one mean free path λ, which isn't calculated. Correlations that make electrons heavier are left out."], "values": {"plasma_frequency_eV": 3.74, "rms_fermi_velocity_1e5_m_per_s": 5.91, "resistivity_times_mean_free_path_1e-16_ohm_m2": 21.4, "lowest_plasma_frequency_eV": 2.62, "highest_plasma_frequency_eV": 4.22, "resistivity_times_mean_free_path_along_best_axis_1e-16_ohm_m2": 16.0, "resistivity_times_mean_free_path_along_worst_axis_1e-16_ohm_m2": 45.8}, "structure": {"cell": {"a": 4.5, "b": 4.457, "c": 7.845}, "sites": [["Ba", "1a", 0, 0, 0], ["Ba", "1b", 0, 0.5, 0.4689], ["Pd", "1c", 0.5, 0, 0.3231], ["Pd", "1c", 0.5, 0, 0.6648], ["Pd", "1d", 0.5, 0.5, 0.1329], ["Zn", "1d", 0.5, 0.5, 0.815]], "relaxed_in": "r²SCAN", "starting_structure": "a calculated one from the Alexandria database"}, "ground_state": {"method": "r²SCAN", "program": "dft", "energy_above_hull_meV_per_atom": 80, "magnetic_order": "none"}, "notes_on_the_results": {"notes": ["The plasma frequency is 4.22 eV along b, 4.16 along c and 2.62 along a, with a root mean square of 3.74. On their own k-mesh, these sums have 0.40 states per eV and atom at the Fermi level.", "The resistivity times λ is 16.0 × 10⁻¹⁶ Ω m² along b, 17.9 along c and 45.8 along a, with a harmonic mean of 21.4."]}, "run_times": {"this_property": ["r²SCAN single point with band energies (6 atoms, 280 k-points, bands at 100 k-points): 35 s on 4 vCPUs (AMD EPYC).", "r²SCAN single point with band energies, 2 runs (6 atoms, 280 k-points): 13 s (bands at 234 k-points) and 13 s (bands at 320 k-points) on 16 vCPUs (AMD EPYC).", "BoltzTraP2, band interpolation and Boltzmann transport, 2 runs (6 atoms, 3 bands): 5 s (100 irreducible k-points) and 5 s (234 irreducible k-points) on 4 vCPUs (AMD EPYC).", "Together these used 9.9 vCPU-minutes."]}}